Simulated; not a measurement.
{"formula": "Ba4Si2Te5Se3", "space_group": "P1", "property": "refractive index and optical absorption", "method": {"name": "r²SCAN+rVV10 by independent particles, moved to HSE06's gap, without excitons, local fields, phonons or spin–orbit coupling", "program": "dft", "known_error": "In our tests on 54 crystals with direct gaps over 1.2 eV, it missed the refractive index measured below the gap by 3% on average, while Abbe numbers were about a quarter too high, and absorption near the edge was often only half the measured."}, "notes": ["If p, d or f levels of Te form a band edge, spin–orbit coupling mixes them, which can brighten a weak or forbidden transition, though not one that parity forbids, and can shrink the spread between polarisations.", "The onsets share the error of HSE06's gap. In our tests on 150 semiconductors to which it gave 1 to 4 eV, HSE06 missed the measured gap by 0.3 eV on average, and was up to about 1 eV too narrow in ionic ones.", "The remaining notes are on the crystal's structure and ground state.", "The gap in r²SCAN+rVV10 is typically 20 to 30% too narrow, by our tests.", "With spin–orbit coupling a gap in r²SCAN+rVV10 is usually too narrow, so it needn't be nearer the real one than the gap without."], "caution": "Some of these results are doubtful; see the notes after them.", "values": {"refractive_index_at_long_wavelengths": 2.49, "electronic_permittivity": 6.21, "refractive_index_at_589_nm": 2.71, "refractive_index_at_589_nm_by_polarisation": {"at 43° from a": 2.63, "at 47° from b": 2.7, "along c": 2.8}, "birefringence_at_long_wavelengths": 0.12, "birefringence_at_589_nm": 0.166, "abbe_number": null, "onset_of_direct_absorption_at_1_per_μm_eV": 2.58, "onset_above_band_gap_eV": 0.4, "onset_of_direct_absorption_at_10_per_μm_eV": 3.06, "direct_absorption_at_589_nm_per_μm": 0, "efficiency_of_an_ideal_solar_cell_0.5_μm_thick_by_direct_absorption_percent": 11.8}, "structure": {"cell": {"a": 7.277, "b": 7.364, "c": 9.447, "alpha": 71.27, "beta": 89.91, "gamma": 89.97}, "sites": [["Ba", "1a", 0, 0, 0], ["Ba", "1a", 0.0003, 0.9572, 0.5092], ["Ba", "1a", 0.4804, 0.4639, 0.3772], ["Ba", "1a", 0.4864, 0.4251, 0.9035], ["Si", "1a", 0.487, 0.0049, 0.7416], ["Si", "1a", 0.9902, 0.4149, 0.1545], ["Te", "1a", 0.4928, 0.8086, 0.5677], ["Te", "1a", 0.494, 0.8429, 0.0202], ["Te", "1a", 0.754, 0.2279, 0.6791], ["Te", "1a", 0.9918, 0.6124, 0.3273], ["Te", "1a", 0.9946, 0.5866, 0.8785], ["Se", "1a", 0.2387, 0.216, 0.2095], ["Se", "1a", 0.2412, 0.2033, 0.6866], ["Se", "1a", 0.7433, 0.2169, 0.2097]], "relaxed_in": "r²SCAN+rVV10", "starting_structure": "a guess, made by putting other elements into another crystal's structure, and relaxing or resizing it with learned potentials"}, "ground_state": {"method": "r²SCAN+rVV10", "program": "dft", "energy_above_hull_meV_per_atom": 7, "magnetic_order": "none"}, "notes_on_the_results": {"notes": ["Every transition is moved up by 0.42 eV, which makes the least direct gap 2.19 eV, as in HSE06. That is also its band gap, to within 0.02 eV.", "The transition across r²SCAN+rVV10's least direct gap, at Γ, is weak: its Kane energy 2|p|²/m is 0.35 eV, as a mean over polarisations. The first transition at that point whose mean Kane energy is 1 eV or more lies 0.66 eV higher.", "Direct absorption that is under 1 per μm, but can still matter in a thick piece, begins at the least direct gap of 2.19 eV.", "Some polarisation reaches 1 per μm at 2.27 eV, and at 2.64 eV all of them do, a spread of 0.37 eV. The first polarisation lies at 15° from a and the last at 33° from b, 79° apart. In between, the strongest absorption falls back to 1.0 per μm, at 2.38 eV.", "Up to 9 eV, the mean ε₂, smoothed, has a peak of 11 at 5.9 eV.", "The mean index rises by 0.2252 from 656 to 486 nm, for an Abbe number of 7.6, which doesn't count, since the crystal absorbs at or near those wavelengths.", "Sunlight (AM1.5G) offers 11.0 mA/cm² above the band gap of 2.18 eV, of which a film 500 nm thick on a mirror, with no reflection at its front, absorbs 6.8. With only the radiative loss of a perfect absorber with that gap, a film's efficiency would be 11.8%.", "Spin–orbit coupling, which is left out, narrows the least direct gap by 0.15 eV, and may move the onsets by as much. The absorption at 589 nm could then be much stronger."]}, "run_times": {"this_property": ["HSE06 single point with band energies (14 atoms, 24 k-points, bands at 4 k-points): 46 s on 32 vCPUs (AMD EPYC).", "r²SCAN+rVV10 single point with independent-particle optics, 2 runs (14 atoms, 36 k-points): 38 s (1 k-point for the optics, 49 empty bands) and 6.9 min (102 empty bands) on 16 vCPUs (AMD EPYC).", "Together these used 2.4 vCPU-hours."]}}